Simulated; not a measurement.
{"series": "Guests put into the same voids of amorphous Ti₃₅Al₁₅N₅₀, in which only the guest changes", "guest": "Ru", "host": "amorphous Ti₃₅Al₁₅N₅₀", "what": "One extra Ru atom, put in turn into each cell's roomiest void and the roomiest that lies 4.5 Å or more from that, and the lowest way that was found out of the place in which it comes to rest. That can be the site of a host atom, which it has pushed away. These are single hops, often uphill or with neighbours moving too, and not a path across the film.", "method": "Plane-wave PAW DFT in our DFT code, in neutral cells at the host's own lattice, with a Gaussian smearing of 0.1 eV and no vibrational terms. r²SCAN relaxed the atoms to about 0.025 eV/Å, and ran climbing-image elastic bands to 0.06, at the one k-point (¼, ¼, ¼) and without the program's default test that a top has only one unstable direction. Its energies are single points with a search for lower electronic states, on a shifted 2×2×2 mesh, with a smooth cutoff centred on 510 eV, and are extrapolated to no smearing. PBEsol and RPBE have the same structures, scaled to the host's volume in that functional, with no relaxation or search of their own, so a very low barrier can come out negative. They start from r²SCAN's state, or for a foreign guest from V to Ni afresh, with a moment on it.", "search": "The learned potential PET-MAD-S 1.6 let the guest fall, up to six times, to any lower state that it found within 2 Å or behind a barrier under 0.3 eV. It then pulled it in up to 16 directions until it rested in a well 2 Å or more away, and relaxed up to six of those paths. r²SCAN ran up to four of the lowest. From r²SCAN's start, another learned potential then made bands to up to 32 points around the guest, and r²SCAN ran up to three of the lowest. Where r²SCAN met a lower start, both searches proposed again from there, for up to six rounds in all. r²SCAN's lowest band from the last start that moves the guest 1.8 Å or more is given, with any that ends in a well preferred. In 1 of the voids a like guest's result pointed to a much lower path or site, so its path, or its whole structure with this guest in its place, was tried too, with more rounds from any lower start. ", "definitions": "The solution energy is the cell's with the guest, less the host's and that of an atom of the guest's element. Where the host relaxed to a lower state once the guest was taken out, that state is the reference (host_settled_by_eV). The barrier is the path's top over its start, and the top over the element is the sum of those two. Any settling of the glass along the path counts in its top and end. Where the guest's resting place includes the chief moves of a still lower state, which the same cell reached once a guest was taken out in another run, that one is the reference (host_settled_in_another_run_by_eV). An element's reference is its crystal, relaxed in each functional: hexagonal close-packed Ru. A rate is (kT/h) exp(−barrier/kT), with that prefactor assumed, for a guest that is already at the start. It ignores the hop back, and so is no rate of diffusion. Neighbours lie within 0.45 Å of the sum of the two covalent radii. Charges and volumes are Bader's, and are null where the program warned of unstable basins at or beside the guest, and for Be, whose charges proved erratic. Moments are Hirshfeld's, and in a host that is otherwise no magnet a small one on the cell alone may be an artefact. atoms_near lists those within 3.6 Å of the guest, by their x, y and z from it in Å. band is at the one k-point, and gives each image's distance of the guest from its start in Å, and its energy in eV. Of the other bands, an unfinished one was usually stopped as too high, so its top is no saddle, and one to no well ends under 0.05 eV below its top. band's_warnings are the program's own codes. estimated_change_at_a_relaxed_volume_eV comes from the pressures and the bulk modulus, and isn't included in any value.", "lab_check": "This missed its check. It rests on three loose measurements of Cu's activation energy, with a mark of 25% on average. The last probably includes the energy of solution, and our mean top over the element is 58% under it. We found no value that we could use for amorphous Ta–N, Ta–Si–N, Ti–Si–N, W–N or a carbide. In 32 scored cases in metallic glasses the same barrier was on average 53% off, and too low in all. So these single hops' barriers and rates shouldn't be taken for those of long-range diffusion. No solution energy was checked.", "known_errors": "Sites differ, so in nitrides and carbides a case's mean solution energy has a standard error of about 0.24 eV (34% of its typical size), and its mean barrier one of 0.23 eV (18%). In other hosts those are 0.16 eV (26%) and 0.18 eV (16%). A missed path leaves a barrier too high, and a missed site leaves a solution energy too high and usually its barrier too low. A settling of the glass that no run exposed counts as binding, and leaves a solution energy too low. The later rounds of the search lowered the first round's top by over 0.1 eV in 161 of 791 voids. In 5% of hops the motion across the top is chiefly the host's, so the barrier of the guest's own step may differ. In 15 cases, a search twice as hard from another seed moved 90 solution energies by a mean of 0.24 eV (31% of their mean size): 22 down and 14 up by over 0.1 eV, and at worst by 2.0. It moved 88 barriers by a mean of 0.29 eV (22% of their mean size): 22 down and 24 up by over 0.1 eV, and at worst by 2.5. It moved those 15 cases' mean barriers by a mean of 0.16 eV (12% of their mean size). Going from the one k-point to the mesh moved 1309 barriers of voids and vacancies by a mean of 0.05 eV (5% of their mean size), and a 3×3×3 mesh then moved 16 voids' barriers by a mean of 0.02 eV (1% of their mean size). VASP's r²SCAN, on the same structures, differed from 23 barriers by a mean of 0.005 eV (0.5% of their mean size). The test of a top's order left 13 voids' barriers unchanged, 12 of them in metallic glasses. Three more, in trial cells of nitrides, gave no comparison, as the repeat found a lower start. No larger cell was tried.", "the_host": {"cells": "3 periodic cells with no surface, chosen from four or five for a low energy and no strong Bragg peak, though so small a cell can be partly ordered or demixed. Learned potentials quenched them from the melt (NEP89, under 1 GPa, at about 400 K/ps; PET-MAD-S 1.6 at about 200 K/ps), with springs to keep hot anions from pairing. The learned PET-MAD-S 1.6 annealed each briefly and kept whichever of 430 or more local disturbances, swaps of unlike atoms among them, lowered it, and r²SCAN relaxed it to about zero stress. Such a glass can still settle further, and a deposited film can be more porous, less pure or crystalline.", "atoms_in_a_cell": {"Al": 18, "N": 60, "Ti": 42}, "in_r²SCAN_without_spin": {"density_g_cm3": 4.16, "one_cell's_rough_bulk_modulus_GPa": 170, "states_at_the_Fermi_level_per_eV_and_atom": 0.29, "mean_Bader_charges_e": {"Al": 2.34, "N": -1.94, "Ti": 1.77}}}, "over_the_voids": {"solution_energy_eV": {"count": 6, "mean": {"r²SCAN": 1.35, "PBEsol": 1.13, "RPBE": 1.45}, "r²SCAN's_range": [0.05, 2.98], "r²SCAN's_standard_error": 0.44, "methods'_agreement_beyond_0.05_eV": {"on_each_member's_sign": {"agree": 5, "disagree": 1}, "on_each_pair's_order": {"agree": 12, "disagree": 3}}}, "barrier_eV": {"count": 6, "mean": {"r²SCAN": 1.43, "PBEsol": 1.33, "RPBE": 1.26}, "r²SCAN's_range": [0.9, 2.91], "r²SCAN's_standard_error": 0.3, "methods'_agreement_beyond_0.05_eV": {"on_each_member's_sign": {"agree": 6, "disagree": 0}, "on_each_pair's_order": {"agree": 10, "disagree": 1, "too_close_to_tell": 4}}}, "top_over_the_element_eV": {"count": 6, "mean": {"r²SCAN": 2.78, "PBEsol": 2.47, "RPBE": 2.71}, "r²SCAN's_range": [2.07, 3.88], "r²SCAN's_standard_error": 0.32, "methods'_agreement_beyond_0.05_eV": {"on_each_member's_sign": {"agree": 6, "disagree": 0}, "on_each_pair's_order": {"agree": 11, "disagree": 3, "too_close_to_tell": 1}}}}, "voids": [{"cell": 1, "solution_energy_eV": {"PBEsol": 0.46, "RPBE": 1.23}, "end_over_start_eV": {"PBEsol": 1.05, "RPBE": 0.85}, "log10_of_the_hop's_rate_per_s": {"100 °C": {"r²SCAN": -3.3, "PBEsol": -2.8, "RPBE": -0.2, "spread": 3.1}, "400 °C": {"r²SCAN": 4.2, "PBEsol": 4.5, "RPBE": 5.9, "spread": 1.7}}, "host_settled_in_another_run_by_eV": {"r²SCAN": 0.12}, "in_r²SCAN": {"start's_distance_from_the_void_Å": 1.2, "at_the_start": {"neighbours": {"Al": {"count": 1, "shortest_Å": 2.51, "mean_Å": 2.51}, "N": {"count": 2, "shortest_Å": 2.12, "mean_Å": 2.15}, "Ti": {"count": 5, "shortest_Å": 2.23, "mean_Å": 2.86}}, "charge_e": -0.61, "volume_Å³": 22.6, "moment_μB": 0.0}, "host_atoms_displaced_over_1_Å_at_the_start": {"N": 1, "Ti": 2}, "rise_in_the_cell's_pressure_on_insertion_GPa": -0.13, "estimated_change_at_a_relaxed_volume_eV": {"solution_energy": 0.0, "barrier": -0.02}, "at_the_top": {"neighbours": {"Al": {"count": 3, "shortest_Å": 2.77, "mean_Å": 2.99}, "N": {"count": 3, "shortest_Å": 2.1, "mean_Å": 2.15}, "Ti": {"count": 6, "shortest_Å": 2.47, "mean_Å": 2.94}}, "charge_e": 0.03, "volume_Å³": 19.5, "moment_μB": 0.7, "cell's_moment_μB": 0.9, "moment's_size_in_each_method_μB": {"r²SCAN": 0.7, "PBEsol": 0.0, "RPBE": 0.4}}, "moving_most_across_the_top": "the guest", "at_the_end": {"neighbours": {"Al": {"count": 3, "shortest_Å": 2.71, "mean_Å": 2.91}, "N": {"count": 4, "shortest_Å": 2.1, "mean_Å": 2.19}, "Ti": {"count": 5, "shortest_Å": 2.51, "mean_Å": 2.89}}, "charge_e": 0.19, "volume_Å³": 18.6, "moment_μB": 0.0, "cell's_moment_μB": 0.1}, "jump_Å": 2.25, "neighbours_left_behind": 4, "other_atoms_that_moved_over_1_Å": ["N 1.4", "Ti 1.0"], "band": [[0.0, 0.0], [0.3, 0.37], [1.1, 0.84], [1.7, 0.74], [1.9, 0.75], [2.0, 1.09], [2.0, 0.98], [2.0, 1.03], [1.9, 1.06], [2.0, 1.24], [2.2, 1.05]], "other_bands'_tops_eV": ["1.32", "2.31", "2.05 (unfinished)", "2.27 (unfinished)", "2.27 (unfinished)"], "moved_with_spin": false, "rise_in_the_cell's_pressure_from_start_to_top_GPa": 0.94}}, {"cell": 1, "solution_energy_eV": {"r²SCAN": 0.8, "PBEsol": 0.71, "RPBE": 1.0}, "barrier_eV": {"r²SCAN": 1.29, "PBEsol": 1.32, "RPBE": 1.23}, "top_over_the_element_eV": {"r²SCAN": 2.09, "PBEsol": 2.03, "RPBE": 2.24}, "end_over_start_eV": {"r²SCAN": -0.4, "PBEsol": -0.33, "RPBE": -0.28}, "log10_of_the_hop's_rate_per_s": {"100 °C": {"r²SCAN": -4.5, "PBEsol": -4.9, "RPBE": -3.8, "spread": 1.1}, "400 °C": {"r²SCAN": 3.5, "PBEsol": 3.3, "RPBE": 3.9, "spread": 0.6}}, "in_r²SCAN": {"start's_distance_from_the_void_Å": 1.6, "at_the_start": {"neighbours": {"Al": {"count": 2, "shortest_Å": 2.46, "mean_Å": 2.61}, "N": {"count": 4, "shortest_Å": 2.06, "mean_Å": 2.31}, "Ti": {"count": 6, "shortest_Å": 2.51, "mean_Å": 2.89}}, "charge_e": -0.75, "volume_Å³": 21.0, "moment_μB": 0.0, "atoms_near": "N 1.98 -0.38 0.42; N -2.17 -0.07 -0.42; N 0.70 1.81 1.48; Al -1.86 -0.32 1.58; Ti 2.03 1.36 -0.58; Ti -1.18 -1.44 -1.69; N -0.24 -0.99 2.32; Ti 1.33 -2.12 -0.50; Al -0.28 1.62 -2.22; Ti 1.86 -1.38 2.21; Ti -0.72 -2.86 1.46; Ti 0.17 0.77 3.20; Al -2.94 1.57 -1.10; N 1.65 2.09 -2.34; N -1.60 2.80 -1.59"}, "host_atoms_displaced_over_1_Å_at_the_start": {"Ti": 1}, "rise_in_the_cell's_pressure_on_insertion_GPa": 0.15, "estimated_change_at_a_relaxed_volume_eV": {"solution_energy": 0.0, "barrier": 0.0}, "at_the_top": {"neighbours": {"Al": {"count": 2, "shortest_Å": 2.57, "mean_Å": 2.75}, "N": {"count": 2, "shortest_Å": 2.28, "mean_Å": 2.37}, "Ti": {"count": 4, "shortest_Å": 2.17, "mean_Å": 2.62}}, "charge_e": -0.99, "volume_Å³": 22.2, "moment_μB": 0.0}, "moving_most_across_the_top": "the guest", "at_the_end": {"neighbours": {"Al": {"count": 2, "shortest_Å": 2.44, "mean_Å": 2.45}, "N": {"count": 2, "shortest_Å": 2.24, "mean_Å": 2.25}, "Ti": {"count": 5, "shortest_Å": 2.39, "mean_Å": 2.63}}, "charge_e": -1.54, "volume_Å³": 23.8, "moment_μB": 0.0}, "jump_Å": 2.59, "neighbours_left_behind": 8, "other_atoms_that_moved_over_1_Å": ["Al 1.0"], "band": [[0.0, 0.0], [0.2, 0.2], [0.9, 1.36], [1.5, 0.93], [1.9, 0.65], [2.4, -0.09], [2.6, -0.36]], "other_bands'_tops_eV": ["1.36", "1.36", "2.11 (unfinished)", "2.14 (unfinished)", "2.31 (unfinished)"], "moved_with_spin": false, "rise_in_the_cell's_pressure_from_start_to_top_GPa": -0.01}}, {"cell": 2, "solution_energy_eV": {"r²SCAN": 2.3, "PBEsol": 2.31, "RPBE": 2.36}, "barrier_eV": {"r²SCAN": 1.16, "PBEsol": 1.31, "RPBE": 0.95}, "top_over_the_element_eV": {"r²SCAN": 3.46, "PBEsol": 3.63, "RPBE": 3.32}, "end_over_start_eV": {"r²SCAN": 1.01, "PBEsol": 0.93, "RPBE": 0.81}, "log10_of_the_hop's_rate_per_s": {"100 °C": {"r²SCAN": -2.8, "PBEsol": -4.8, "RPBE": 0.0, "spread": 4.8}, "400 °C": {"r²SCAN": 4.5, "PBEsol": 3.3, "RPBE": 6.0, "spread": 2.7}}, "in_r²SCAN": {"start's_distance_from_the_void_Å": 0.7, "at_the_start": {"neighbours": {"Al": {"count": 3, "shortest_Å": 2.31, "mean_Å": 2.79}, "N": {"count": 3, "shortest_Å": 2.0, "mean_Å": 2.14}, "Ti": {"count": 5, "shortest_Å": 2.58, "mean_Å": 2.77}}, "charge_e": -0.74, "volume_Å³": 20.9, "moment_μB": 0.0, "atoms_near": "N 0.41 -1.84 -0.67; N -0.93 1.88 0.37; N -2.12 -0.43 -0.76; Al -0.06 -0.85 2.14; Ti 2.50 0.47 -0.44; Ti 0.84 2.07 1.45; Ti -2.45 0.66 1.05; Ti -1.22 -1.83 -1.73; Al 0.01 2.78 -0.97; Ti 1.49 -1.18 -2.40; Al -2.28 1.20 -1.73; N 1.84 2.62 -0.20; N -1.91 -0.77 2.46; N 2.14 0.79 -2.33; N -0.82 2.14 -2.52; N -0.25 -1.01 -3.28; N 3.11 -1.53 -0.87; Ti 1.77 -3.07 -0.58"}, "host_atoms_displaced_over_1_Å_at_the_start": {"N": 1}, "rise_in_the_cell's_pressure_on_insertion_GPa": 1.62, "estimated_change_at_a_relaxed_volume_eV": {"solution_energy": -0.07, "barrier": -0.14}, "at_the_top": {"neighbours": {"Al": {"count": 2, "shortest_Å": 2.39, "mean_Å": 2.74}, "N": {"count": 2, "shortest_Å": 2.06, "mean_Å": 2.2}, "Ti": {"count": 7, "shortest_Å": 2.19, "mean_Å": 2.91}}, "charge_e": -1.01, "volume_Å³": 22.8, "moment_μB": 0.0, "cell's_moment_μB": 0.5}, "moving_most_across_the_top": "the guest", "at_the_end": {"neighbours": {"Al": {"count": 2, "shortest_Å": 2.47, "mean_Å": 2.61}, "N": {"count": 3, "shortest_Å": 2.02, "mean_Å": 2.14}, "Ti": {"count": 6, "shortest_Å": 2.29, "mean_Å": 2.83}}, "charge_e": -0.69, "volume_Å³": 20.5, "moment_μB": 0.1, "cell's_moment_μB": 1.4}, "jump_Å": 2.12, "neighbours_left_behind": 6, "other_atoms_that_moved_over_1_Å": [], "band": [[0.0, 0.0], [0.1, 0.19], [0.1, 0.1], [0.1, 0.11], [0.1, 0.34], [0.1, 0.14], [0.5, 0.48], [0.9, 1.11], [1.6, 1.23], [2.1, 1.08]], "other_bands'_tops_eV": ["1.24", "1.29", "1.31", "1.31", "1.89 (unfinished)"], "moved_with_spin": false, "rise_in_the_cell's_pressure_from_start_to_top_GPa": 1.27}}, {"cell": 2, "solution_energy_eV": {"r²SCAN": 2.98, "PBEsol": 2.78, "RPBE": 2.81}, "barrier_eV": {"r²SCAN": 0.9, "PBEsol": 0.42, "RPBE": 0.8}, "top_over_the_element_eV": {"r²SCAN": 3.88, "PBEsol": 3.19, "RPBE": 3.6}, "end_over_start_eV": {"r²SCAN": 0.73, "PBEsol": 0.26, "RPBE": 0.66}, "log10_of_the_hop's_rate_per_s": {"100 °C": {"r²SCAN": 0.7, "PBEsol": 7.3, "RPBE": 2.1, "spread": 6.6}, "400 °C": {"r²SCAN": 6.4, "PBEsol": 10.0, "RPBE": 7.2, "spread": 3.6}}, "in_r²SCAN": {"start's_distance_from_the_void_Å": 2.0, "at_the_start": {"neighbours": {"Al": {"count": 3, "shortest_Å": 2.36, "mean_Å": 2.62}, "N": {"count": 2, "shortest_Å": 2.06, "mean_Å": 2.07}, "Ti": {"count": 5, "shortest_Å": 2.35, "mean_Å": 2.96}}, "charge_e": -0.68, "volume_Å³": 20.5, "moment_μB": 0.0, "cell's_moment_μB": 0.8}, "host_atoms_displaced_over_1_Å_at_the_start": {"Al": 1}, "rise_in_the_cell's_pressure_on_insertion_GPa": 2.3, "estimated_change_at_a_relaxed_volume_eV": {"solution_energy": -0.13, "barrier": 0.06}, "at_the_top": {"neighbours": {"Al": {"count": 4, "shortest_Å": 2.36, "mean_Å": 2.67}, "N": {"count": 4, "shortest_Å": 2.08, "mean_Å": 2.14}, "Ti": {"count": 2, "shortest_Å": 2.47, "mean_Å": 2.87}}, "charge_e": -0.04, "volume_Å³": 19.3, "moment_μB": 0.0, "cell's_moment_μB": 0.5}, "moving_most_across_the_top": "N, 2.1 Å from the guest", "at_the_end": {"neighbours": {"Al": {"count": 5, "shortest_Å": 2.45, "mean_Å": 2.77}, "N": {"count": 4, "shortest_Å": 2.04, "mean_Å": 2.12}, "Ti": {"count": 2, "shortest_Å": 2.35, "mean_Å": 2.66}}, "charge_e": 0.06, "volume_Å³": 18.0, "moment_μB": 0.0, "cell's_moment_μB": 0.6}, "jump_Å": 2.1, "neighbours_left_behind": 6, "other_atoms_that_moved_over_1_Å": ["Al 1.1"], "band": [[0.0, 0.0], [0.4, 0.54], [1.0, 0.66], [1.2, 0.56], [1.5, 0.54], [1.7, 0.84], [2.1, 0.72]], "other_bands'_tops_eV": ["1.18", "1.27", "1.07 (unfinished)", "1.07 (unfinished)", "1.88 (unfinished)"], "moved_with_spin": false, "rise_in_the_cell's_pressure_from_start_to_top_GPa": -0.62}}, {"cell": 3, "solution_energy_eV": {"r²SCAN": 0.05, "PBEsol": -0.13, "RPBE": 0.11}, "barrier_eV": {"r²SCAN": 2.91, "PBEsol": 2.49, "RPBE": 2.7}, "top_over_the_element_eV": {"r²SCAN": 2.97, "PBEsol": 2.37, "RPBE": 2.82}, "end_over_start_eV": {"r²SCAN": 2.76, "PBEsol": 2.3, "RPBE": 2.6}, "log10_of_the_hop's_rate_per_s": {"100 °C": {"r²SCAN": -26.5, "PBEsol": -20.8, "RPBE": -23.6, "spread": 5.7}, "400 °C": {"r²SCAN": -8.7, "PBEsol": -5.5, "RPBE": -7.1, "spread": 3.2}}, "in_r²SCAN": {"start's_distance_from_the_void_Å": 2.1, "at_the_start": {"neighbours": {"N": {"count": 2, "shortest_Å": 2.04, "mean_Å": 2.08}, "Ti": {"count": 7, "shortest_Å": 2.34, "mean_Å": 2.81}}, "charge_e": -0.36, "volume_Å³": 20.4, "moment_μB": 0.0, "cell's_moment_μB": 1.1}, "host_atoms_displaced_over_1_Å_at_the_start": {"N": 1, "Ti": 1}, "rise_in_the_cell's_pressure_on_insertion_GPa": 1.12, "estimated_change_at_a_relaxed_volume_eV": {"solution_energy": -0.03, "barrier": 0.02}, "at_the_top": {"neighbours": {"Al": {"count": 3, "shortest_Å": 2.73, "mean_Å": 2.86}, "N": {"count": 3, "shortest_Å": 2.08, "mean_Å": 2.24}, "Ti": {"count": 6, "shortest_Å": 2.49, "mean_Å": 2.8}}, "charge_e": -0.19, "volume_Å³": 18.6, "moment_μB": 0.0, "cell's_moment_μB": 1.2, "atoms_near": "N 0.28 1.84 0.92; N 1.14 -0.75 1.71; N -1.43 -1.98 0.15; Ti 2.15 0.94 0.83; Ti -1.66 1.94 0.62; Ti -1.38 1.02 -2.04; N -0.25 -0.70 -2.61; Al -0.07 -2.29 1.49; N -2.14 0.44 1.75; Ti 0.03 0.76 2.69; Ti 2.22 -1.73 0.07; Al -1.60 -1.56 -1.72; Al -2.87 -0.76 0.52; N 3.17 0.08 -0.58; N -2.94 -0.28 -1.36; N -0.98 3.06 -1.19; Ti 0.99 3.24 -0.57"}, "moving_most_across_the_top": "the guest", "at_the_end": {"neighbours": {"Al": {"count": 3, "shortest_Å": 2.57, "mean_Å": 2.74}, "N": {"count": 4, "shortest_Å": 2.08, "mean_Å": 2.2}, "Ti": {"count": 5, "shortest_Å": 2.51, "mean_Å": 2.69}}, "charge_e": -0.19, "volume_Å³": 18.5, "moment_μB": 0.0, "cell's_moment_μB": 1.4}, "jump_Å": 2.96, "neighbours_left_behind": 7, "other_atoms_that_moved_over_1_Å": [], "band": [[0.0, 0.0], [0.1, 0.07], [0.4, 0.66], [0.7, 0.92], [0.9, 1.29], [1.1, 1.75], [1.3, 2.0], [1.7, 2.34], [2.1, 2.66], [2.6, 2.85], [3.0, 2.72]], "other_bands'_tops_eV": ["3.19", "3.67 (unfinished)", "4.34 (unfinished)"], "proposed_paths_that_gave_no_band": 1, "moved_with_spin": false, "rise_in_the_cell's_pressure_from_start_to_top_GPa": -0.49}}, {"cell": 3, "solution_energy_eV": {"r²SCAN": 0.97, "PBEsol": 0.66, "RPBE": 1.17}, "barrier_eV": {"r²SCAN": 1.1, "PBEsol": 1.3, "RPBE": 0.9}, "top_over_the_element_eV": {"r²SCAN": 2.07, "PBEsol": 1.97, "RPBE": 2.06}, "end_over_start_eV": {"r²SCAN": 0.48, "PBEsol": 0.47, "RPBE": 0.4}, "log10_of_the_hop's_rate_per_s": {"100 °C": {"r²SCAN": -2.0, "PBEsol": -4.7, "RPBE": 0.8, "spread": 5.5}, "400 °C": {"r²SCAN": 4.9, "PBEsol": 3.4, "RPBE": 6.4, "spread": 3.0}}, "in_r²SCAN": {"start's_distance_from_the_void_Å": 1.4, "at_the_start": {"neighbours": {"N": {"count": 4, "shortest_Å": 2.03, "mean_Å": 2.1}, "Ti": {"count": 6, "shortest_Å": 2.52, "mean_Å": 2.72}}, "charge_e": 0.42, "volume_Å³": 15.3, "moment_μB": 0.0, "cell's_moment_μB": 0.9}, "host_atoms_displaced_over_1_Å_at_the_start": {"Ti": 1}, "rise_in_the_cell's_pressure_on_insertion_GPa": 0.36, "estimated_change_at_a_relaxed_volume_eV": {"solution_energy": 0.0, "barrier": -0.06}, "at_the_top": {"neighbours": {"Al": {"count": 1, "shortest_Å": 2.5, "mean_Å": 2.5}, "N": {"count": 3, "shortest_Å": 2.02, "mean_Å": 2.23}, "Ti": {"count": 6, "shortest_Å": 2.37, "mean_Å": 2.84}}, "charge_e": -0.46, "volume_Å³": 19.9, "moment_μB": 0.0, "cell's_moment_μB": 0.1, "atoms_near": "N 1.02 0.27 1.72; N -2.01 -0.62 0.20; Ti -1.04 -0.28 2.11; Ti 1.57 0.91 -1.62; Al 0.99 -2.07 -0.99; N 0.90 2.37 -0.25; Ti 2.54 -0.70 0.78; N -0.33 -1.81 -2.26; N 2.43 -0.96 -1.31; Ti -1.84 -2.20 -1.07; Ti 1.66 2.20 1.66; Al -1.00 -0.19 -3.05; N 0.19 1.26 -2.96; Ti -3.08 0.90 -0.41; N -2.14 2.63 -0.14; N -2.46 0.76 -2.31; N -1.79 1.32 2.70; Ti -1.44 2.61 -2.00"}, "moving_most_across_the_top": "the guest", "at_the_end": {"neighbours": {"Al": {"count": 2, "shortest_Å": 2.39, "mean_Å": 2.74}, "N": {"count": 4, "shortest_Å": 2.06, "mean_Å": 2.16}, "Ti": {"count": 5, "shortest_Å": 2.43, "mean_Å": 2.78}}, "charge_e": -0.02, "volume_Å³": 17.9, "moment_μB": 0.0, "cell's_moment_μB": 0.3}, "jump_Å": 2.0, "neighbours_left_behind": 6, "other_atoms_that_moved_over_1_Å": ["Ti 1.2"], "band": [[0.0, 0.0], [0.0, 0.04], [0.1, 0.32], [0.4, 0.71], [0.7, 0.93], [1.2, 1.09], [1.5, 1.04], [1.8, 0.8], [2.0, 0.44], [2.0, 0.47]], "band's_warnings": ["neb_end_point"], "other_bands'_tops_eV": ["1.09", "1.79 (unfinished)", "1.81 (unfinished)", "1.93 (unfinished)", "2.65 (unfinished)"], "moved_with_spin": false, "rise_in_the_cell's_pressure_from_start_to_top_GPa": 1.14}}], "run_times": ["a search for paths on the learned potential PET-MAD-S 1.6 (121 atoms): 2,810 s on 16 vCPUs (Intel Xeon).", "r²SCAN relaxations and elastic bands in our DFT code, for a guest in a void, 16 runs (121 atoms): 37 to 110 s each on one H200.", "searches for saddles and their ends with a learned potential, and not DFT, 7 runs (121 atoms): 26 to 135 s each on one shared H100.", "a search for paths on the learned potential PET-MAD-S 1.6, 3 runs (121 atoms): 2,168 to 2,655 s each on 4 vCPUs (AMD EPYC).", "searches for lower electronic states, and single points in r²SCAN, PBEsol and RPBE, in our DFT code, 8 runs (120 to 121 atoms): 34 to 186 s each on one H200.", "r²SCAN relaxations and elastic bands in our DFT code, for a guest in a void (121 atoms): 34 s on one H100.", "r²SCAN relaxation of an element's crystal in our DFT code (2 atoms): 12 s on 8 vCPUs (AMD EPYC).", "PBEsol relaxation of an element's crystal in our DFT code (2 atoms): 9 s on 8 vCPUs (AMD EPYC).", "RPBE relaxation of an element's crystal in our DFT code (2 atoms): 8 s on 8 vCPUs (AMD EPYC).", "searches for lower electronic states, and single points in r²SCAN, PBEsol and RPBE, in our DFT code (120 atoms): 42 s on one H100."]}